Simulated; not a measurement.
{"reaction": "Mo(NtBu)2(StBu)2 + NH3 → Mo(NtBu)2(NH2)(StBu) + tBuSH", "what": "Exchange of StBu in bis(tert-butanethiolato)bis(tert-butylimido)molybdenum with NH3, in the gas", "ligands": {"NtBu": "tert-butylimido", "StBu": "tert-butanethiolato", "NH2": "amido"}, "about": "Each species is calculated as one uncharged molecule in vacuum, in its lowest form found, whatever its form in a real solid, liquid or vapour. Molecules are chosen to fill series, and some have never been made.", "series": ["Exchange of X in Mo(NtBu)2X2 with NH3, in the gas", "Exchange of StBu in Mo(NtBu)2(StBu)2 with a co-reactant, in the gas"], "method": {"program": "The DFT code, in Gaussian basis sets, with all electrons and scalar relativity (X2C).", "structures": "Shapes, conformers and spins were searched with the learned potential OrbMol-v2. The lowest few of each spin were then relaxed in PBE0-D3(BJ), which also gave the harmonic vibrations. That used x2c-TZVPPall on C and H, and the energies' basis on other atoms.", "energies": "Single points on those structures, each with a search for lower electronic states, in x2c-TZVPPall (quadruple zeta from K on) with added diffuse functions, and with no counterpoise correction. Open shells are unrestricted, and so is a singlet where that lowers it. Each species has the spin that is lowest in ωB97M-V, which is the main method. ωB97M(2) is a double hybrid.", "thermal_terms": "An ideal gas at 1 bar, of rigid rotors with PBE0-D3(BJ)'s unscaled harmonic vibrations. The entropy of modes under about 100 cm⁻¹ is damped by Grimme's formula. Only one conformer counts, so entropies and free energies of floppy molecules are rough. All the methods share these terms, and the spin–orbit shift.", "charges_and_bond_orders": "Intrinsic charges and spin populations come from the DFT code's own form of intrinsic atomic orbitals, and bond orders are Wiberg–Mayer indices in similar orbitals.", "spin_orbit_coupling": "Its shift is that of self-consistent two-component PBE0, in a triple-zeta basis with spin–orbit core potentials on heavy atoms. A light degenerate radical has its first-order lowering instead, and a free F, Cl or Br atom has its hydride's shift plus that lowering (an atom's from the DFT code's built-in PBE atom)."}, "check_against_measurements": "This reaction counts as unchecked, as the check had too few cases like it. On 30 measured exchange enthalpies (nearly all the mean, per ligand, of replacing all of a centre's halides, methyls or hydrides with HF or water), ωB97M-V is off by a mean of 5 kJ/mol (11%), and passes the marks that were set beforehand.", "check_of_the_search": "Of 139 random reactions that were searched again, with 2.5 times the effort and other random starts, 0 of 263 species and 2 of 32 saddles came out over 4 kJ/mol lower. The largest fall in a barrier was 41 kJ/mol (13%). The reaction enthalpies moved by a mean of 0.1 kJ/mol (0.04%). That leaves out 1 whose repeat hadn't ended.", "products_less_reactants": {"enthalpy_at_298_K_kJ_per_mol": {"ωB97M-V": 46.0, "PBE0-D3(BJ)": 56.9, "r²SCAN-D4": 53.0, "ωB97M(2)": 58.9}, "agreement": "The 4 values agree on its sign. They span 13 kJ/mol, or 28% of ωB97M-V's.", "its_parts_kJ_per_mol": {"ωB97M-V electronic energy": 55.2, "spin–orbit shift": 0.1, "PBE0-D3(BJ) zero-point energy": -5.5, "heating to 298 K": -3.8}, "PBE0-D3(BJ)_entropy_at_298_K_J_per_mol_K": 50, "ωB97M-V_Gibbs_energy_at_1_bar_kJ_per_mol": {"298 K": 31, "500 K": 18, "700 K": 3}, "D3(BJ)_dispersion's_part_of_PBE0's_value_kJ_per_mol": 21.8}, "barrier": {"path": "One step, in the reactant's spin, in which one molecule of the co-reactant binds to the centre, and passes a hydrogen to the leaving ligand's donor atom. No other mechanism was searched, and one may be faster. Any complex of the two reactants isn't calculated here. Where a Lewis acid meets a base such as NH3 or H2O, the barrier from their complex can be higher by 100 kJ/mol or more.", "search": "It's the lowest found in 48 tries with the learned potential OrbMol-v2, refined in PBE0-D3(BJ). It was followed downhill to both sides in PBE0-D3(BJ) too.", "check_against_measurements": "This kind of step is unchecked, as the check had no such case. A check on 9 measured activation energies (of β-hydride elimination from alkyls of B, Al and Ga, and of the decay of SiH4, Si2H6 and GeH4) missed its marks, as only 5 gave a saddle in PBE0. With ωB97M-V added for such saddles, 9 of the same cases give one, and ωB97M-V is off by a mean of 10 kJ/mol (6.3%), and most on Si2H6, whose saddle lies under its products. Its changes between like molecules are 83% off, and too few are clear for a verdict.", "from_the_separate_reactants_to_the_saddle_without_tunnelling": {"enthalpy_at_298_K_kJ_per_mol": {"ωB97M-V": 86.5, "PBE0-D3(BJ)": 85.1, "r²SCAN-D4": 87.4, "ωB97M(2)": 89.8}, "agreement": "The 4 values agree on its sign. They span 5 kJ/mol, or 6% of ωB97M-V's.", "its_parts_kJ_per_mol": {"ωB97M-V electronic energy": 95.7, "spin–orbit shift": 0.1, "PBE0-D3(BJ) zero-point energy": -4.7, "heating to 298 K": -4.5}, "PBE0-D3(BJ)_entropy_at_298_K_J_per_mol_K": -152, "ωB97M-V_Gibbs_energy_at_1_bar_kJ_per_mol": {"298 K": 132, "500 K": 163, "700 K": 193}, "D3(BJ)_dispersion's_part_of_PBE0's_value_kJ_per_mol": -20.3}, "saddle_in_PBE0-D3(BJ)": {"imaginary_wavenumber_cm⁻¹": 327, "breaking": [{"bond": "N–H", "length_Å": 1.672, "order": 0.19}, {"bond": "Mo–S", "length_Å": 2.825, "order": 0.29}], "forming": [{"bond": "S–H", "length_Å": 1.416, "order": 0.75}, {"bond": "Mo–N", "length_Å": 2.118, "order": 0.61}], "moving_hydrogen's_intrinsic_charge_e": 0.16, "centre's_intrinsic_charge_e": 1.24, "atoms_Å": "Mo 0.000 0.000 0.000; C 1.769 -0.508 -3.295; C 1.547 0.810 -2.556; C 0.492 1.649 -3.274; C 2.858 1.588 -2.455; N 1.092 0.529 -1.224; H 0.849 -1.091 -3.322; H 2.531 -1.108 -2.797; H 2.097 -0.313 -4.318; H 0.822 1.890 -4.287; H 0.314 2.581 -2.735; H -0.450 1.104 -3.333; H 3.241 1.818 -3.452; H 2.706 2.525 -1.917; H 3.609 1.005 -1.921; C -3.435 0.237 -1.888; C -2.579 -0.964 -1.491; C -3.394 -1.949 -0.653; C -2.021 -1.664 -2.727; N -1.497 -0.493 -0.681; H -3.829 0.737 -1.002; H -2.846 0.957 -2.457; H -4.276 -0.090 -2.503; H -4.231 -2.341 -1.233; H -3.787 -1.456 0.238; H -2.765 -2.782 -0.336; H -1.332 -2.455 -2.431; H -2.833 -2.101 -3.313; H -1.483 -0.956 -3.359; C 3.300 -1.412 0.338; C 2.426 -2.611 0.661; C 2.805 -3.779 -0.243; C 2.617 -3.006 2.117; S 0.625 -2.314 0.329; H 4.349 -1.674 0.509; H 3.186 -1.108 -0.701; H 3.060 -0.558 0.970; H 2.180 -4.650 -0.039; H 3.850 -4.058 -0.074; H 2.680 -3.513 -1.294; H 1.975 -3.846 2.385; H 3.658 -3.302 2.287; H 2.392 -2.173 2.781; C -0.618 0.442 4.960; C -0.519 -0.431 3.718; C -0.142 -1.855 4.088; C -1.834 -0.423 2.956; S 0.853 0.258 2.680; H -0.883 1.469 4.701; H 0.326 0.460 5.506; H -1.392 0.045 5.624; H 0.802 -1.888 4.634; H -0.054 -2.476 3.196; H -0.921 -2.274 4.731; H -2.625 -0.817 3.601; H -2.117 0.585 2.654; H -1.781 -1.059 2.070; N -0.577 1.879 0.791; H 0.164 1.403 2.211; H -0.108 2.648 0.332; H -1.571 2.053 0.715"}}, "rates": {"method": "Transition-state theory for this one path, with no tunnelling or recrossing, for a free precursor molecule in 100 Pa of the co-reactant. It's capped where the step or its reverse would outrun the collisions of hard spheres 5 Å across. Where the two bind by over about 90 kJ/mol, most of the precursor can be held as their complex, and reacts more slowly than this. It's the forward rate alone, in the high-pressure limit, so a small molecule at a reactor's pressure can be far slower, and a surface far faster. The rates aren't checked against measurements, and an error of 10 kJ/mol changes one 8-fold at 300 °C. The methods share their entropies, whose error can be tenfold too, and isn't in the spread.", "200 °C": {"log10_of_the_rate_per_s": {"ωB97M-V": -7.5, "PBE0-D3(BJ)": -7.4, "r²SCAN-D4": -7.6, "ωB97M(2)": -7.9}, "spread_across_methods_in_powers_of_ten": 0.5, "in_ωB97M-V": {"set_by": "the saddle", "ΔH_kJ_per_mol": 87, "log10_of_the_prefactor_of_exp(−ΔH/RT)_per_s": 2.1}}, "300 °C": {"log10_of_the_rate_per_s": {"ωB97M-V": -5.8, "PBE0-D3(BJ)": -5.6, "r²SCAN-D4": -5.8, "ωB97M(2)": -6.1}, "spread_across_methods_in_powers_of_ten": 0.4, "in_ωB97M-V": {"set_by": "the saddle", "ΔH_kJ_per_mol": 88, "log10_of_the_prefactor_of_exp(−ΔH/RT)_per_s": 2.3}}, "400 °C": {"log10_of_the_rate_per_s": {"ωB97M-V": -4.5, "PBE0-D3(BJ)": -4.4, "r²SCAN-D4": -4.6, "ωB97M(2)": -4.8}, "spread_across_methods_in_powers_of_ten": 0.4, "in_ωB97M-V": {"set_by": "the saddle", "ΔH_kJ_per_mol": 89, "log10_of_the_prefactor_of_exp(−ΔH/RT)_per_s": 2.4}}}, "species": [{"species": "Mo(NtBu)2(StBu)2", "name": "bis(tert-butanethiolato)bis(tert-butylimido)molybdenum", "formula": "C16H36MoN2S2", "spin": "singlet", "starts_relaxed": {"by the learned potential": 48, "by DFT, until clearly higher": 2}, "in_PBE0-D3(BJ)": {"bonds_to_the_centre": [{"ligand": "NtBu", "count": 2, "distances_Å": {"Mo–N": 1.728}, "bond_order": 1.85, "relaxed_force_constant_N_per_m": 673, "ligand's_intrinsic_charge_e": -0.3}, {"ligand": "StBu", "count": 2, "distances_Å": {"Mo–S": 2.333}, "bond_order": 0.9, "relaxed_force_constant_N_per_m": 207, "ligand's_intrinsic_charge_e": -0.27}], "angles_degrees": {"N–Mo–N": [114], "N–Mo–S": [102, 111], "S–Mo–S": [118]}, "centre's_charge_e": {"intrinsic": 1.13, "Bader": 2.03}, "dipole_moment_D": 1.69, "highest_filled_level_eV": -6.13, "orbital_gap_eV": 4.66, "zero_point_energy_kJ_per_mol": 1315.7, "entropy_at_298_K_J_per_mol_K": 770, "strongest_harmonic_infrared_bands_[cm⁻¹,km/mol]": [[1186, 176], [1267, 291], [1318, 149], [3045, 198], [3135, 155]], "atoms_Å": "Mo 0.000 0.000 0.000; C 2.840 1.646 -2.420; C 1.319 1.497 -2.400; C 0.844 0.729 -3.630; C 0.663 2.876 -2.342; N 0.953 0.775 -1.215; H 3.325 0.670 -2.459; H 3.181 2.163 -1.522; H 3.152 2.222 -3.293; H 1.146 1.249 -4.542; H -0.243 0.640 -3.626; H 1.271 -0.275 -3.644; H 0.944 3.466 -3.217; H -0.423 2.781 -2.317; H 0.978 3.408 -1.444; C -2.653 -1.278 -2.353; C -2.859 -0.267 -1.226; C -3.157 1.117 -1.796; C -3.999 -0.725 -0.317; N -1.657 -0.211 -0.444; H -1.835 -0.966 -3.001; H -2.406 -2.258 -1.942; H -3.562 -1.368 -2.951; H -4.088 1.100 -2.364; H -2.352 1.436 -2.459; H -3.251 1.850 -0.993; H -4.157 -0.015 0.495; H -4.926 -0.810 -0.888; H -3.768 -1.698 0.118; C 3.157 -1.106 1.002; C 2.532 -2.276 0.260; C 2.967 -2.289 -1.195; C 2.905 -3.587 0.939; S 0.682 -2.207 0.327; H 4.245 -1.224 1.021; H 2.934 -0.158 0.509; H 2.797 -1.050 2.029; H 2.540 -3.143 -1.724; H 4.058 -2.354 -1.257; H 2.646 -1.377 -1.698; H 2.440 -4.437 0.436; H 3.990 -3.720 0.905; H 2.590 -3.592 1.983; C -0.690 1.800 4.298; C -1.154 1.164 2.994; C -1.384 -0.325 3.190; C -2.417 1.845 2.493; S 0.214 1.486 1.787; H -0.492 2.866 4.169; H 0.221 1.324 4.664; H -1.468 1.685 5.058; H -0.465 -0.832 3.485; H -1.755 -0.793 2.277; H -2.132 -0.480 3.974; H -3.233 1.687 3.206; H -2.264 2.918 2.377; H -2.717 1.433 1.530"}}, {"species": "NH3", "name": "ammonia", "formula": "H3N", "smiles": "N", "spin": "singlet"}, {"species": "Mo(NtBu)2(NH2)(StBu)", "name": "amido(tert-butanethiolato)bis(tert-butylimido)molybdenum", "formula": "C12H29MoN3S", "spin": "singlet", "starts_relaxed": {"by the learned potential": 48, "by DFT, until clearly higher": 2}, "in_PBE0-D3(BJ)": {"bonds_to_the_centre": [{"ligand": "NtBu", "count": 2, "distances_Å": {"Mo–N": 1.735}, "bond_order": 1.81, "relaxed_force_constant_N_per_m": 662, "ligand's_intrinsic_charge_e": -0.37}, {"ligand": "NH2", "count": 1, "distances_Å": {"Mo–N": 1.955}, "bond_order": 0.93, "relaxed_force_constant_N_per_m": 333, "ligand's_intrinsic_charge_e": -0.31}, {"ligand": "StBu", "count": 1, "distances_Å": {"Mo–S": 2.346}, "bond_order": 0.86, "relaxed_force_constant_N_per_m": 201, "ligand's_intrinsic_charge_e": -0.3}], "angles_degrees": {"N–Mo–N": [108, 110, 114], "N–Mo–S": [99, 110, 115]}, "centre's_charge_e": {"intrinsic": 1.29, "Bader": 2.19}, "dipole_moment_D": 2.22, "highest_filled_level_eV": -6.09, "orbital_gap_eV": 5.11, "zero_point_energy_kJ_per_mol": 1057.3, "entropy_at_298_K_J_per_mol_K": 676, "strongest_harmonic_infrared_bands_[cm⁻¹,km/mol]": [[682, 126], [1269, 355], [1324, 146], [3045, 139], [3137, 189]], "atoms_Å": "Mo 0.000 0.000 0.000; C -0.120 3.126 2.142; C 1.073 2.194 1.940; C 2.144 2.878 1.093; C 1.650 1.793 3.297; N 0.623 1.006 1.269; H -0.553 3.404 1.181; H 0.190 4.034 2.662; H -0.892 2.632 2.734; H 2.984 2.204 0.919; H 1.734 3.165 0.124; H 2.514 3.775 1.595; H 1.986 2.676 3.845; H 0.894 1.281 3.895; H 2.500 1.120 3.173; C -0.994 3.174 -1.849; C -0.553 1.849 -2.465; C -1.596 1.361 -3.469; C 0.806 2.004 -3.145; N -0.422 0.859 -1.436; H -1.129 3.926 -2.629; H -1.937 3.053 -1.315; H -0.243 3.536 -1.146; H -1.708 2.081 -4.282; H -2.563 1.234 -2.981; H -1.294 0.402 -3.891; H 0.742 2.730 -3.959; H 1.140 1.049 -3.551; H 1.554 2.345 -2.428; N -1.560 -0.953 0.691; H -2.357 -1.194 0.123; H -1.799 -0.986 1.670; C 1.720 -2.485 1.695; C 2.652 -2.076 0.565; C 3.667 -1.056 1.053; C 3.360 -3.301 0.000; S 1.710 -1.358 -0.857; H 0.940 -3.159 1.339; H 2.291 -2.996 2.477; H 1.246 -1.612 2.148; H 3.162 -0.158 1.408; H 4.352 -0.773 0.253; H 4.252 -1.474 1.878; H 4.010 -3.029 -0.833; H 3.975 -3.762 0.778; H 2.640 -4.040 -0.354"}}, {"species": "tBuSH", "name": "tert-butanethiol", "formula": "C4H10S", "smiles": "CC(C)(C)S", "spin": "singlet"}], "run_times": ["search over shapes, conformers and spins, with the learned potential OrbMol-v2, 4 runs (4 to 57 atoms): 11 to 1,208 s each on 4 vCPUs (AMD EPYC).", "PBE0-D3(BJ) relaxations and vibrations, in the DFT code (57 atoms): 1,027 s on 32 vCPUs (AMD EPYC).", "single points in four functionals, with PBE0's charges and bond orders, in the DFT code, 2 runs (57 to 61 atoms): 518 to 520 s each on 32 vCPUs (AMD EPYC).", "PBE0-D3(BJ) relaxations and vibrations, in the DFT code, 2 runs (4 to 15 atoms): 7 to 80 s each on 4 vCPUs (AMD EPYC).", "single points in four functionals, with PBE0's charges and bond orders, in the DFT code, 2 runs (4 to 15 atoms): 15 to 60 s each on 4 vCPUs (AMD EPYC).", "PBE0-D3(BJ) relaxations and vibrations, in the DFT code (46 atoms): 1,029 s on 16 vCPUs (AMD EPYC).", "single points in four functionals, with PBE0's charges and bond orders, in the DFT code (46 atoms): 523 s on 16 vCPUs (AMD EPYC).", "PBE0 single points without and with spin–orbit coupling, in the DFT code, 2 runs (46 to 57 atoms): 54 to 89 s each on 16 vCPUs (AMD EPYC).", "PBE0 single points without and with spin–orbit coupling, in the DFT code, 2 runs (4 to 15 atoms): 3 to 8 s each on 4 vCPUs (AMD EPYC).", "search for the saddle point, with the learned potential OrbMol-v2 (61 atoms): 3,296 s on 4 vCPUs (AMD EPYC).", "PBE0-D3(BJ) saddle search and vibrations, in the DFT code (61 atoms): 1,992 s on 32 vCPUs (AMD EPYC).", "PBE0 single points without and with spin–orbit coupling, in the DFT code (61 atoms): 54 s on 32 vCPUs (AMD EPYC)."]}